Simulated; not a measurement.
{"formula": "Ag2MgInF7", "space_group": "Imma", "property": "vacancy", "of": {"defect": "F vacancy", "site": ["F", "8h", 0, 0.1012, 0.269], "charge": 0}, "method": {"name": "r²SCAN supercell, relaxed in a fixed cell", "program": "dft", "known_error": "In 25 pure metals the vacancy's energy was 0.3 eV from the measured one on average and up to 1.1 eV off, and five vacancies other than O's in compounds with a gap were 0.2 to 1.1 eV too low; no alloy or metallic compound was checked, and of magnetic compounds only two oxides, whose O vacancies were 0.3 and 0.9 eV too high."}, "notes": ["It is in a supercell of 88 atoms that repeats every 10.8 Å.", "In the compound the chemical potential of F is at most its element's, and wherever it is lower, the vacancy costs less by as much.", "Only the neutral defect was calculated, though in a crystal with a gap a charged one may cost less.", "An element's sites are numbered in the order in which the structure lists them.", "The remaining notes are on the crystal's structure and ground state.", "r²SCAN puts Cu's and Ag's filled d levels too high, so such a compound's gap is typically 1 to 2 eV too narrow, and can close."], "values": {"formation_energy_with_its_atom_put_in_its_element_eV": 4.28, "the_same_with_no_atom_moved_eV": 4.83, "element_as": "F₂ molecules", "change_of_net_moment_muB": 1.0}, "structure": {"cell": {"a": 7.466, "b": 10.582, "c": 7.803}, "sites": [["Ag", "4a", 0, 0, 0], ["Ag", "4c", 0.25, 0.25, 0.25], ["Mg", "4d", 0.25, 0.25, 0.75], ["In", "4b", 0, 0, 0.5], ["F", "4e", 0, 0.25, 0.8153], ["F", "8h", 0, 0.1012, 0.269], ["F", "16j", 0.2073, 0.1191, 0.5709]], "relaxed_in": "r²SCAN", "starting_structure": "a calculated one from the Materials Cloud three-dimensional crystals database, as copied in the data set Massive Atomic Diversity"}, "ground_state": {"method": "r²SCAN", "program": "dft", "energy_above_hull_meV_per_atom": 9, "magnetic_order": "none"}, "notes_on_the_results": {"notes": ["Of the sites that DFT relaxed, the cheapest is F2.", "Relaxing moves the nearest atoms: 1 In by 0.31 Å inwards; 3 Ag by 0.36 to 0.55 Å inwards. The distances that shorten by 0.4 Å or more, to under 3.6 Å, are 3 Ag–Ag from 3.76 to 2.89 Å, 1 Ag–In from 3.90 to 3.15 Å, 2 Ag–In from 3.78 to 3.24 Å, 8 Ag–F from 3.01 to 2.57 Å, 4 Ag–F from 3.88 to 3.34 Å, 2 Ag–F from 4.16 to 3.59 Å and 4 more, which may include new bonds.", "The crystal's gap in r²SCAN is 1.87 eV, and the vacancy leaves 1.0 electrons in it, about 0.4 eV above the valence band, and 1.0 empty states in it, about 1.0 eV above the valence band.", "The vacancy is set against the supercell relaxed without it, which lies 0.20 eV under the undistorted crystal. A learned potential (PET-OMat) finds the crystal itself ready to distort, as DFT does, so DFT started from the undistorted crystal. Other minima weren't looked for, and one may be lower. Also relaxed: F1, 0.45 eV higher (its largest move is Ag's 0.31 Å and its highest filled level lies about 2.2 eV above the valence band); F3, 0.65 eV higher (its largest move is Ag's 0.83 Å, its shortest new contact is Ag–F at 2.50 Å and its highest filled level lies about 1.0 eV above the valence band)."]}, "run_times": {"this_property": ["The learned potential PET-OMat, relaxations of a supercell with a vacancy (87 atoms, 3 defect positions): 2.3 min on 16 vCPUs (AMD EPYC).", "r²SCAN relaxation in a fixed cell, 6 runs (9 k-points): from 42 s (87 atoms, 7 steps) to 2.1 min (87 atoms, spin-polarised, 8 steps) on 16 vCPUs (AMD EPYC), summing to 8.2 min.", "r²SCAN single point, 9 runs: from 29 s (87 atoms, 9 k-points, spin-polarised) to 81 s (87 atoms, 16 k-points, spin-polarised) on 16 vCPUs (AMD EPYC), summing to 7.4 min.", "r²SCAN single point, 2 runs (22 atoms): 12 s (36 k-points) and 16 s (4×4×4 k-mesh) on 4 vCPUs (AMD EPYC).", "Together these used 4.8 vCPU-hours.", "Its runs, timed or not, include those on the perfect crystal, but not any shared ones behind its element's energy."]}}